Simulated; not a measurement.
{"formula": "LaRh5P3", "space_group": "Cmcm", "property": "electric field gradients and quadrupole couplings", "method": {"name": "r²SCAN", "program": "dft", "known_error": "In our tests on 74 crystals, 83 quadrupole couplings of various elements lay typically 10% from the measured ones, and within 25% four times in five, though small ones can be far off."}, "notes": ["The gradients are for atoms at rest. Vzz is the tensor's principal value of largest size. A coupling is the size of eQVzz/h, for the isotope's tabulated quadrupole moment Q (Stone, IAEA, INDC(NDS)-0833, 2021). A site's number counts its element's sites in the structure's order."], "caution": "Some of these results are doubtful; see the notes after them.", "structure": {"cell": {"a": 3.893, "b": 12.03, "c": 12.186}, "sites": [["La", "4c", 0, 0.1525, 0.25], ["Rh", "4a", 0, 0, 0], ["Rh", "8f", 0, 0.2093, 0.576], ["Rh", "8f", 0, 0.4393, 0.1403], ["P", "4c", 0, 0.8841, 0.25], ["P", "8f", 0, 0.3892, 0.5436]], "relaxed_in": "r²SCAN", "starting_structure": "a calculated one from the Alexandria database"}, "values": {"sites": {"La": {"Vzz_1e21_V_per_m2": 3.68, "asymmetry": 0.08, "Vzz_axis": "along a", "isotope": "139La", "quadrupole_coupling_size_MHz": 18.3, "highest_NQR_line_MHz": 3.92}, "Rh1": {"Vzz_1e21_V_per_m2": 5.25, "asymmetry": 0.29}, "Rh2": {"Vzz_1e21_V_per_m2": -3.88, "asymmetry": 0.77}, "Rh3": {"Vzz_1e21_V_per_m2": 8.1, "asymmetry": 0.96}, "P1": {"Vzz_1e21_V_per_m2": 2.02, "asymmetry": 0.25}, "P2": {"Vzz_1e21_V_per_m2": -3.05, "asymmetry": 0.39}}}, "ground_state": {"method": "r²SCAN", "program": "dft", "energy_above_hull_meV_per_atom": 76, "magnetic_order": "none"}, "notes_on_the_results": {"notes": ["At Rh1, Rh2, Rh3, P1 and P2, a coarser mesh of k-points may change the gradient by up to a quarter, or by 0.04 × 10²¹ V/m² where it is small.", "Where the asymmetry is near 1, Vzz's sign and axis say little."]}, "run_times": {"this_property": ["r²SCAN single point with electric field gradients, 2 runs (18 atoms): 15 s (324 k-points) and 30 s (648 k-points) on 16 vCPUs."]}}